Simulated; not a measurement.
{"step": "Ni(CH2CHCH)* → Ni* + CH2CHCH*", "face": "Ni₂Al₃(10-11)", "about": "Part of a network of reactions for the thermal atomic layer deposition of Ni2Al3 on itself. The slab was cut from the crystal at rev-vdW-DF2's lattice (a = 4.023, c = 4.895 Å), and is 8.5 Å thick, with its lowest 56% of atoms held and Al outermost. In rev-vdW-DF2 it had the lowest surface energy of 27 endings of 9 low-index faces that aren't polar, each in its smallest cell, at chemical potentials midway between those of the film's equilibria with its two neighbouring solids. In rev-vdW-DF2's tests of this slab with Cl, CO and an adatom, a finer k-mesh than the energies' moved an energy of adsorption by up to 0.01 eV (0.9%), a wider cell (where the site was the same) by 0.01 eV (0.9%), and more held layers by 0.04 eV (2.9%), where the percentages are of those energies' mean size.", "method": "Plane-wave PAW DFT in our DFT code. rev-vdW-DF2 made the structures and vibrations, from starts that learned potentials proposed, and r²SCAN+rVV10, optB88-vdW and RPBE are single points on those structures. optB88-vdW is close kin to rev-vdW-DF2, so their agreement shows little, and RPBE has no dispersion, so it binds large fragments too weakly. A star marks what is adsorbed. Each fragment is alone in its cell on a clean face, where a film that grows is crowded and rough. Energies are electronic, with no zero-point energy unless they say so. The slab is Al60Ni30, with its lowest 50 atoms held, in a cell of 1.21 nm² by 25 Å, with a dipole correction. Its k-mesh is 2×2 shifted for structures and 3×3 for energies, which are extrapolated from a Gaussian smearing of 0.2 eV. Each energy had a search for lower electronic states. rev-vdW-DF2's also tested for a magnet, and the other methods have spin only where it found one. Wavenumbers are with the slab held still, so by the reduced mass the stretch of a bond to one of its atoms is too low, by up to about half where that atom is much the lighter. Reactants and products are each at their lowest found, and apart, from runs that aren't among those timed here. Atoms count as bonded within 1.22 times the sum of their covalent radii plus 0.1 Å, and hollows of different stacking aren't told apart.", "search": "The learned potential PET-MAD began 32 scans, and refined the lowest, which it also tried at 24 other places. Another learned potential climbed from 32 copies of the lowest tops. DFT tried 1 of the lowest paths, and a lower one may exist. Moves between sites and conformers are taken to be faster than the step. One calculator jumped between all these structures, which is the likely cause of any warning on its trajectory's energy.", "known_errors": ["Against 15 barriers of small molecules on Ru, Rh, Ir and NiAl, derived from measurements (three are those of functionals that match molecular beams, one of them RPBE), the mean absolute error was 0.41 eV (46% of the mean size) in rev-vdW-DF2, 0.50 (55%) in r²SCAN+rVV10, 0.35 (39%) in optB88-vdW and 0.16 (18%) in RPBE. On average rev-vdW-DF2 put the 7 from the gas 0.56 eV (77%) too low, the 5 splittings on the surface 0.29 eV (31%) too low and the 3 recombinations 0.28 eV (22%) too high. In rev-vdW-DF2, 29 differences between them of over 0.2 eV (0.87 on average) were 58% off, and 86% had the right sign. So rev-vdW-DF2 missed our pass mark (0.2 eV and 25%, with differences under 50% off and 85% right in sign). RPBE met it. Trends between faces are barely tested. No measured case had a halogen, a precursor or a large ligand, or was on Mo or a silicide.", "In all 26 whole reactions that were checked against tabulated enthalpies (of metal halides, carbonyls and RuO₄), all four methods put the way from the gaseous precursor to the film too far uphill, by a mean 1.6 to 1.9 eV a molecule (47% to 57% of the mean size). Their spread doesn't show this error, and how it's shared among the steps is unknown.", "A random 162 steps were searched again on PET-MAD alone, about three times as hard and from another seed. In rev-vdW-DF2 its top was over 0.1 eV lower (about 14% of a typical barrier) in 24, and that much higher in 11. Only 10 of the lower ones were converged saddles that lead to the products, and those were at most 0.5 eV lower.", "As a test of the program alone, VASP made r²SCAN+rVV10 single points on the same structures for 1099 steps of smaller fragments without spin. Its barriers differed from our DFT code's by a mean 0.004 eV (0.6% of their mean size), and by at most 0.03."], "outcome": "The top is a saddle that was converged on DFT's forces, with a negative curvature along its mode. DFT relaxations from its two sides gave the structures before and after it. Those could stop at 0.05 eV/Å, so either may be a shelf and no true minimum.", "top_above_the_reactants_eV": {"rev-vdW-DF2": 0.52, "r²SCAN+rVV10": 0.6, "optB88-vdW": 0.51, "RPBE": 0.53, "range": "0.09 eV, 17% of their mean size (0.09 eV without RPBE)"}, "reaction_energy_eV": {"rev-vdW-DF2": 0.16, "r²SCAN+rVV10": 0.29, "optB88-vdW": 0.13, "RPBE": 0.14, "range": "0.16 eV, 89% of their mean size (0.16 eV without RPBE)", "signs": "agree"}, "rates": {"about": "By transition-state theory, at kT/h over the highest in free energy of the top and the two sides, with no tunnelling, diffusion or count of equivalent paths. Where two fragments meet, a constant is per site, and is to be multiplied by both coverages. The adsorbate's atoms vibrate harmonically on a rigid slab, with imaginary modes and those under 50 cm⁻¹ raised to that, which understates the entropy of what is loosely bound.", "°C": [200, 300, 400], "forward": {"rev-vdW-DF2_zero_point_change_to_the_top_eV": -0.02, "rev-vdW-DF2_prefactor_over_the_top_at_300_°C_per_s": "5.1e+12", "log10_rate_constant_per_s": {"rev-vdW-DF2": [7.4, 8.3, 9.0], "r²SCAN+rVV10": [6.5, 7.6, 8.4], "optB88-vdW": [7.5, 8.4, 9.1], "RPBE": [7.2, 8.2, 8.9], "range": [1.0, 0.8, 0.7], "range_without_RPBE": [1.0, 0.8, 0.7]}}, "backward": {"rev-vdW-DF2_zero_point_change_to_the_top_eV": -0.03, "rev-vdW-DF2_prefactor_over_the_top_at_300_°C_per_s": "6.5e+12", "log10_rate_constant_per_s": {"rev-vdW-DF2": [9.3, 9.9, 10.4], "r²SCAN+rVV10": [9.8, 10.4, 10.8], "optB88-vdW": [9.1, 9.7, 10.2], "RPBE": [8.8, 9.6, 10.1], "range": [1.0, 0.8, 0.7], "range_without_RPBE": [0.7, 0.7, 0.6]}}}, "in_rev-vdW-DF2": {"apart": {"Ni(CH2CHCH)*": "Ni to 4 Al; C to 1 Al (×2)", "Ni*": "Ni to 4 Al", "CH2CHCH*": "C to 2 Al; C to 1 Al (×2)"}, "along_the_path": {"before": {"eV_against_the_top_on_the_structures_mesh": -0.27, "parting_Ni1–C2_Å": 1.96, "bonded": "Ni to 4 Al; C to 1 Al (×2)"}, "top": {"eV_against_the_top_on_the_structures_mesh": 0.0, "parting_Ni1–C2_Å": 2.54, "bonded": "Ni to 4 Al; C to 1 Al (×2)"}, "after": {"eV_against_the_top_on_the_structures_mesh": -0.14, "parting_Ni1–C2_Å": 3.36, "bonded": "Ni to 4 Al; C to 2 Al; C to 1 Al (×2)"}}, "at_the_top": {"bonds_to_the_slab_Å": {"Ni1–Al(s)": [2.28, 2.38, 2.4, 2.44], "C2–Al(s)": [2.06], "C6–Al(s)": [2.08]}, "own_bonds_Å": {"C2–H3": 1.1, "C2–C4": 1.39, "C4–H5": 1.1, "C4–C6": 1.47, "C6–H7": 1.1, "C6–H8": 1.1}, "bader_charge_e": -2.98, "bader_charges_e": {"Ni1": -1.55, "C2": -0.76, "H3": 0.0, "C4": -0.12, "H5": 0.02, "C6": -0.57, "H7": 0.01, "H8": 0.0}, "work_function_eV": {"clean": 3.87, "with_it": 3.81}, "largest_move_of_a_slab_atom_Å": 0.27, "wavenumbers_cm-1": "125i 114 143 158 175 204 277 357 396 517 628 729 893 959 986 1073 1203 1284 1398 1425 2926 2939 2957 3001", "structure_Å": "Ni1 0.00 0.00 1.41; C2 -0.63 -2.41 1.91; H3 -1.60 -2.63 2.39; C4 0.39 -3.21 2.41; H5 0.08 -4.00 3.12; C6 1.84 -3.15 2.17; H7 2.24 -2.14 2.35; H8 2.39 -3.86 2.79; Al(s) 1.61 -0.79 -0.16; Al(s) -1.69 1.14 0.07; Al(s) 0.90 1.81 0.11; Al(s) -1.02 -1.54 0.08; Al(s) 2.34 -3.44 0.17"}}, "run_times": ["a search for a fragment's poses with the learned potential PET-MAD (98 atoms): 547 s on 16 vCPUs (Intel Xeon).", "a search for a step's saddles with the learned potential PET-MAD (98 atoms): 1,324 s on 16 vCPUs (Intel Xeon).", "rev-vdW-DF2 search for a saddle and its ends in our DFT code, with the learned potential PET-MAD choosing the steps (98 atoms): 317 s on 16 vCPUs (AMD EPYC).", "rev-vdW-DF2 relaxation of a slab in our DFT code (90 atoms): 31 s on 16 vCPUs (AMD EPYC).", "rev-vdW-DF2 single point on a slab in our DFT code, with a search for lower electronic states, 3 runs (90 to 98 atoms): 43 to 650 s each on 16 vCPUs (AMD EPYC, Intel Xeon).", "r²SCAN+rVV10 single point on a slab in our DFT code, with a search for lower electronic states, 2 runs (90 to 98 atoms): 135 to 417 s each on 16 vCPUs (AMD EPYC, Intel Xeon).", "optB88-vdW single point on a slab in our DFT code, with a search for lower electronic states, 2 runs (90 to 98 atoms): 32 to 95 s each on 16 vCPUs (AMD EPYC, Intel Xeon).", "RPBE single point on a slab in our DFT code, with a search for lower electronic states, 2 runs (90 to 98 atoms): 30 to 42 s each on 16 vCPUs (AMD EPYC).", "searches for saddles and their ends with a learned potential, and not DFT (98 atoms): 23 s on one shared H100.", "rev-vdW-DF2 force constants of an adsorbate by finite differences in our DFT code, 2 runs (98 atoms): 716 to 867 s each on 16 vCPUs (Intel Xeon)."]}